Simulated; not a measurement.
{"formula": "NaV2O5", "space_group": "Pmmn", "property": "relaxed structure and formation energy", "method": {"name": "r²SCAN+U (U = 1 eV on V)", "program": "dft", "known_error": "On oxides and halides with a U in our tests, it missed measured formation enthalpies by 0.03 eV per atom and volumes by 1% on average. Its competing phases and elements may have used any of our builds. Put on one zero, their energies agreed within 0.13 meV per atom in nine of ten, but about one magnetic run in fifty ended in another state."}, "notes": ["The hull is built from a list of measured and predicted phases of these elements, in the same method. Most of those were relaxed by a learned potential and then loosely by DFT, which in a few left the potential's cell as it was.", "The energies of the metals with a U, and of O₂, F₂ and Cl₂, each have a shift that is fitted to measured formation enthalpies.", "A label such as O1 counts that element's sites, in the structure's order.", "The formation energy is relative to bcc Na, V's fitted energy and O₂'s fitted energy.", "Its gap is called direct or indirect in the zone of the magnetic cell, which is twice as large as the crystal's primitive cell and folds its bands.", "In our tests on six oxides and oxyhalides of Ti or V with one d electron, the gap in r²SCAN with a U was 0.1 to 0.7 eV too narrow in three, but about 0.8 too wide in the three whose measured gaps are only 0.1 to 0.2 eV.", "r²SCAN+U can choose the wrong magnetic order, or give one to a crystal that really has none.", "A U can give moments to a compound with one d electron that really has none, as it does the metal SrVO₃, and VO₂, whose ions really pair."], "caution": "Some of these results are doubtful; see the notes after them.", "values": {"formation_energy_eV_per_atom": -2.423, "energy_above_hull_meV_per_atom": 0, "band_gap_eV": 0.91, "gap_is_direct": true, "least_direct_gap_eV": 0.91, "density_g_per_cm3": 3.49, "volume_Å3_per_atom": 12.17, "magnetic_order": "antiferromagnetic", "kind_of_order_is_decided_in_this_method": true, "net_moment_μB_per_formula_unit": 0.0, "dimensions_of_bonding": 3, "is_polar": false, "nearest_neighbours_Å": {"V–O": 1.61, "Na–O": 2.44}, "neighbours": {"Na": "8 O (2 at 2.44, 4 at 2.53 and 2 at 2.61 Å)", "V": "5 O (1 at 1.61 and 4 at 1.81 to 1.98 Å) [VO₅ square pyramid]", "O1": "2 V at 1.81 Å (140° apart) and 2 Na at 2.44 Å", "O2": "3 V (2 at 1.91 and 1 at 1.98 Å) and 1 Na at 2.61 Å", "O3": "1 V at 1.61 Å and 2 Na at 2.53 Å"}, "shortest_distances_of_other_pairs_Å": {"V–V": 3.05, "Na–V": 3.35, "Na–Na": 3.59}, "lowest_mixture_of_other_formulas": [{"formula": "Na3V5O12", "space_group": "Ia-3d", "share_of_atoms": 0.536, "formation_energy_eV_per_atom": -2.457, "structure_is_from": "Alexandria"}, {"formula": "Na5V12O32", "space_group": "Cm", "share_of_atoms": 0.438, "formation_energy_eV_per_atom": -2.368, "structure_is_from": "the Materials Project"}, {"formula": "VO2", "space_group": "P2_1/c", "share_of_atoms": 0.027, "formation_energy_eV_per_atom": -2.465, "structure_is_from": "our own calculations"}], "energy_above_that_mixture_meV_per_atom": -4}, "measured": ["Measured at 295 K: a = 3.610 Å, b = 11.311 Å and c = 4.800 Å (Meetsma et al., Acta Crystallographica C, 1998; COD 2007864). The relaxed volume is 0.7% smaller. In the measured cell, the relaxed fractional coordinates put every atom within 0.03 Å of its measured place.", "The measured optical gap is 0.9 eV, for light polarised along b, an exciton's peak, at 300 K, by spectroscopic ellipsometry, on a single crystal, taken here to be of the form with space group Pmmn (Presura et al., Physical Review B, 2000). In this crystal's measurements the axes have been renamed where needed, so that they should be the calculated cell's. The papers may name them otherwise.", "The measured highest Raman-active phonon that isn't an LO mode is 970 cm⁻¹, at room temperature, by Raman scattering, on a single crystal (Popova et al., arXiv:cond-mat/9807369, 1998).", "The measured static permittivity is 10.2, along a, at 1.2 THz, at room temperature, by far-infrared interference fringes, on a single crystal (Smirnov et al., arXiv:cond-mat/9808165, 1998). In this crystal's measurements the axes have been renamed where needed, so that they should be the calculated cell's. The papers may name them otherwise.", "The measured static permittivity is 15, along b, at 1.2 THz, at room temperature, by far-infrared interference fringes, on a single crystal (Smirnov et al., arXiv:cond-mat/9808165, 1998). In this crystal's measurements the axes have been renamed where needed, so that they should be the calculated cell's. The papers may name them otherwise.", "The measured static permittivity is 7.5, along c, at 1.2 THz, at room temperature, by far-infrared interference fringes, on a single crystal (Smirnov et al., arXiv:cond-mat/9808165, 1998). In this crystal's measurements the axes have been renamed where needed, so that they should be the calculated cell's. The papers may name them otherwise.", "The measured electronic permittivity is 4.9, along a, at room temperature, by infrared reflectivity, on a single crystal (Popova et al., arXiv:cond-mat/9807369, 1998). In this crystal's measurements the axes have been renamed where needed, so that they should be the calculated cell's. The papers may name them otherwise.", "The measured electronic permittivity is 3.9, along c, at room temperature, by infrared reflectivity, on a single crystal (Popova et al., arXiv:cond-mat/9807369, 1998). In this crystal's measurements the axes have been renamed where needed, so that they should be the calculated cell's. The papers may name them otherwise.", "Measured on NaV2O5 (α', Pmn21): density 3.47 g/cm³ (X-ray density from lattice constants).", "Measured on NaV2O5 (α', Pmn21): density 3.42 g/cm³ (directly measured density).", "Measured: volume 12.12 Å³/atom (diffraction).", "Measured: volume 12.25 Å³/atom (295 K, diffraction)."], "structure": {"origin_choice": 2, "cell": {"a": 3.591, "b": 11.263, "c": 4.814}, "sites": [["Na", "2a", 0.25, 0.25, 0.1385], ["V", "4e", 0.25, 0.5989, 0.3915], ["O", "2b", 0.25, 0.75, 0.519], ["O", "4e", 0.25, 0.0721, 0.4863], ["O", "4e", 0.25, 0.6162, 0.0596]], "relaxed_in": "r²SCAN+U (U = 1 eV on V)", "before_relaxation": {"source": "a measured one from the Crystallography Open Database", "space_group": "Pmmn", "origin_choice": 2, "cell": {"a": 3.61, "b": 11.311, "c": 4.8}, "sites": [["Na", "2a", 0.25, 0.25, 0.1408], ["V", "4e", 0.25, 0.5979, 0.3922], ["O", "2b", 0.25, 0.75, 0.5195], ["O", "4e", 0.25, 0.073, 0.4877], ["O", "4e", 0.25, 0.6145, 0.058]]}}, "notes_on_the_results": {"notes": ["A learned potential took the relaxation's first steps, and DFT finished it. Its relaxation looked for no distortion of lower symmetry, except any that an order of spins or orbitals brings. A separate calculation of its harmonic phonons, in the same method, gave an imaginary mode. That may mean that the crystal would distort at 0 K, but in a metal or a magnet it can also be only an error of that calculation. These values are for the structure as given.", "Through its 8 O, Na shares faces with 2 Na, edges with 4 V, and corners with 6 V. Through its 5 O, V shares edges with 2 Na and 2 V, and corners with 3 Na and 3 V (V–O–V 140°).", "Another structure of this formula, in space group C2/c, lies 4 meV per atom below the crystal, which counts as a tie, and has nearly the same volume.", "The relaxed crystal is itself among the listed phases, one from the Materials Project, and the Materials Project or the COD lists a sample in its space group.", "Occupations of the d shells' natural orbitals, out of 1 for each spin, with U = 1 eV on V: V, majority 0.64, 0.38, 0.31, 0.30, 0.29 and minority 0.35, 0.29, 0.28, 0.27, 0.14."]}, "run_times": {"relaxation_and_ground_state": ["r²SCAN+U single point, 7 runs (16 atoms): from 6 s (100 k-points, light settings) to 19 s (100 k-points, spin-polarised, light settings) on 4 vCPUs (AMD EPYC), summing to 88 s.", "r²SCAN+U single point, 12 runs (spin-polarised): from 7 s (32 atoms, 48 k-points, light settings) to 23 s (32 atoms, 108 k-points) on 16 vCPUs (AMD EPYC), summing to 2.3 min.", "r²SCAN+U relaxation, 2 runs (spin-polarised): 20 s (32 atoms, 48 k-points, 5 steps) and 21 s (16 atoms, 100 k-points, 8 steps) on 16 vCPUs (AMD EPYC).", "r²SCAN+U single point, 2 runs (32 atoms, 48 k-points, spin-polarised, light settings): 20 to 26 s each on 16 vCPUs (AMD EPYC).", "r²SCAN+U single point with band energies, 2 runs (32 atoms, 108 k-points, spin-polarised): 34 s (bands at 43 k-points) and 50 s (bands at 125 k-points) on 16 vCPUs (AMD EPYC).", "Together these used 88 vCPU-minutes."]}}